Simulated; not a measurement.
{"formula": "Rb2PtH6", "space_group": "Fm-3m", "property": "phonon spectrum", "method": {"name": "harmonic phonons by finite displacements in r²SCAN", "program": "The DFT code for the forces and phonopy 4.13 for the interpolation, with our own scripts for the force constants and sums", "known_error": "In our tests of r²SCAN on insulators without moments, the highest optical frequency at Γ, without any longitudinal shift, was typically 1.3% from the measured one (91 crystals) and the entropy at 298 K 1.2% (62), with nine in ten within about 6 and 4%, but one soft polar mode was 30% too low."}, "notes": ["The force constants are from frozen waves at 8 distinct wavevectors, on a superlattice that is at least 24 Å across.", "The LO–TO splitting is from Born charges and ε∞ found by perturbation theory with r²SCAN.", "The sums over the modes are given whether or not the crystal survives to each temperature, and leave out anharmonicity and thermal expansion.", "An instability between the calculated wavevectors could be missed, as could a weak one to a uniform strain.", "The Debye temperature is that of a Debye spectrum with the same mean frequency, and can lie far from the usual one, which rests on the sound waves.", "The dispersion's lines are in the reciprocal axes of the conventional cell, and run from Γ up to the wave that doubles the primitive cell. At ζ = 0 the longitudinal modes have their shift for that direction.", "The values leave out spin–orbit coupling.", "The remaining notes are on the crystal's structure and ground state.", "The gap in r²SCAN is typically 20 to 30% too narrow, by our tests.", "With spin–orbit coupling a gap in r²SCAN is usually too narrow, so it needn't be nearer the real one than the gap without."], "structure": {"cell": {"a": 8.505}, "sites": [["Rb", "8c", 0.25, 0.25, 0.25], ["Pt", "4a", 0, 0, 0], ["H", "24e", 0.193, 0, 0]], "relaxed_in": "r²SCAN", "starting_structure": "a calculated one from the Materials Project"}, "values": {"has_imaginary_modes": false, "highest_frequency_cm-1": 2131, "optical_frequencies_at_gamma_cm-1": [78, 78, 78, 87, 87, 87, 359, 359, 359, 815, 815, 815, 842, 842, 842, 892, 892, 892, 1726, 1726, 1726, 2124, 2124, 2130], "frequencies_at_zone_boundary_cm-1": {"L": [34, 34, 71, 71, 74, 77, 86, 86, 88, 359, 361, 361, 815, 815, 817, 842, 842, 842, 891, 891, 894, 1710, 1710, 1792, 2124, 2124, 2131], "X": [49, 49, 60, 60, 62, 77, 88, 88, 98, 361, 361, 361, 816, 816, 816, 842, 842, 842, 892, 892, 892, 1726, 1726, 1753, 2124, 2125, 2131]}, "dispersion_cm-1": {"(ζ, 0, 0)": {"ζ = 0": [0, 0, 0, 78, 78, 78, 87, 87, 117, 359, 359, 359, 815, 815, 815, 842, 842, 842, 892, 892, 894, 1726, 1726, 1794, 2124, 2124, 2130], "ζ = 1/2": [28, 28, 48, 71, 74, 74, 87, 87, 111, 360, 360, 360, 815, 815, 815, 842, 842, 842, 892, 892, 893, 1726, 1726, 1776, 2124, 2125, 2131], "ζ = 1": [49, 49, 60, 60, 62, 77, 88, 88, 98, 361, 361, 361, 816, 816, 816, 842, 842, 842, 892, 892, 892, 1726, 1726, 1753, 2124, 2125, 2131]}, "(ζ, ζ, 0)": {"ζ = 0": [0, 0, 0, 78, 78, 78, 87, 87, 117, 359, 359, 359, 815, 815, 815, 842, 842, 842, 892, 892, 894, 1726, 1726, 1794, 2124, 2124, 2130], "ζ = 1/2": [35, 43, 60, 68, 70, 81, 82, 87, 99, 360, 360, 361, 815, 816, 816, 842, 842, 842, 891, 892, 893, 1710, 1732, 1776, 2124, 2124, 2131], "ζ = 1": [49, 49, 60, 60, 62, 77, 88, 88, 98, 361, 361, 361, 816, 816, 816, 842, 842, 842, 892, 892, 892, 1726, 1726, 1753, 2124, 2125, 2131]}, "(ζ, ζ, ζ)": {"ζ = 0": [0, 0, 0, 78, 78, 78, 87, 87, 117, 359, 359, 359, 815, 815, 815, 842, 842, 842, 892, 892, 894, 1726, 1726, 1794, 2124, 2124, 2130], "ζ = 1/4": [22, 22, 43, 75, 75, 77, 86, 86, 108, 359, 360, 360, 815, 815, 816, 842, 842, 842, 891, 891, 894, 1718, 1718, 1793, 2124, 2124, 2130], "ζ = 1/2": [34, 34, 71, 71, 74, 77, 86, 86, 88, 359, 361, 361, 815, 815, 817, 842, 842, 842, 891, 891, 894, 1710, 1710, 1792, 2124, 2124, 2131]}}, "density_of_states": {"bin_width_cm-1": 200, "percent_of_modes": [33, 11, 0, 0, 33, 0, 0, 0, 11, 0, 11]}, "mean_frequency_cm-1": 776, "mean_frequency_by_element_cm-1": {"Rb": 73, "Pt": 92, "H": 1124}, "debye_temperature_of_the_mean_frequency_K": 1488, "widest_gap_cm-1": 816, "branch_groups": [{"branches": 9, "range_cm-1": [0, 117], "kinetic_energy_percent": {"Rb": 67, "Pt": 32}}, {"branches": 3, "range_cm-1": [359, 361], "kinetic_energy_percent": {"H": 100}}, {"branches": 3, "range_cm-1": [815, 817], "kinetic_energy_percent": {"H": 100}}, {"branches": 3, "range_cm-1": [842, 842], "kinetic_energy_percent": {"H": 100}}, {"branches": 3, "range_cm-1": [891, 894], "kinetic_energy_percent": {"H": 99}}, {"branches": 3, "range_cm-1": [1710, 1794], "kinetic_energy_percent": {"H": 99}}, {"branches": 3, "range_cm-1": [2123, 2131], "kinetic_energy_percent": {"H": 100}}], "zero_point_energy_meV_per_atom": 144.3, "vibrational_free_energy_meV_per_atom": {"50 K": 143, "100 K": 140, "200 K": 127, "298 K": 108, "600 K": 27, "1000 K": -124}, "vibrational_entropy_J_per_K_mol_atoms": {"50 K": 4.4, "100 K": 9.3, "200 K": 15.7, "298 K": 20.3, "600 K": 31.1, "1000 K": 41.2}, "isochoric_heat_capacity_J_per_K_mol_atoms": {"50 K": 6.0, "100 K": 8.0, "200 K": 10.5, "298 K": 12.9, "600 K": 18.1, "1000 K": 21.4}, "isochoric_specific_heat_at_298_K_J_per_g_K": 0.311, "mean_on_site_force_constant_N_per_m": {"Rb": 30, "Pt": 551, "H": 97}, "rms_displacement_along_one_axis_at_298_K_Å": {"Rb": 0.161, "Pt": 0.138, "H": 0.206}, "rms_displacement_along_one_axis_at_0_K_Å": {"Rb": 0.055, "Pt": 0.041, "H": 0.148}}, "ground_state": {"method": "r²SCAN", "program": "dft", "energy_above_hull_meV_per_atom": 0, "magnetic_order": "none"}, "notes_on_the_results": {"notes": ["The optical frequencies at Γ are without the shift of the longitudinal modes, which takes none above the highest.", "The zone's boundary is listed only where a wave doubles the cell. The softest mode there has 60% of its kinetic energy on Pt and 38% on Rb, and moves the atoms mostly across the wavevector."]}, "run_times": {"this_property": ["r²SCAN single point, 12 runs: from 6 s (9 atoms, 4×4×4 k-mesh) to 16 s (18 atoms, 32 k-points) on 4 vCPUs (AMD EPYC), summing to 2.5 min.", "r²SCAN single point, 24 runs (36 atoms, 16 k-points): 8 to 11 s each on 16 vCPUs (AMD EPYC), summing to 3.8 min.", "r²SCAN DFPT permittivity and Born charges with their ground state (9 atoms, 4×4×4 k-mesh, further k-points of its own for the field's response): 12 s on 4 vCPUs (AMD EPYC).", "phonopy, phonon spectrum and thermal properties from given force constants (9 atoms): 3 s on 4 vCPUs (AMD EPYC).", "phonopy, phonon density of states from given force constants (9 atoms): 4 s on 4 vCPUs (AMD EPYC).", "phonopy, phonon dispersion from given force constants (9 atoms): 2 s on 4 vCPUs (AMD EPYC).", "Together these used 73 vCPU-minutes."]}}